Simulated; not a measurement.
{"formula": "Cs4PbCd3Cl12", "space_group": "Im-3m", "property": "relaxed structure and formation energy", "method": {"name": "r²SCAN+rVV10", "program": "our DFT code"}, "notes": ["A learned potential took the relaxation's first steps, and DFT finished it. No distortion of lower symmetry was looked for, except any that an order of spins or orbitals brings, so the crystal may be unstable against one.", "The values with spin–orbit coupling rest on a further run, with no atom moved. All the others leave it out. In our tests on six compounds, our DFT code and VASP differed by 0.01 eV per atom on average in the coupling's effect on the formation energy.", "The hull is built from a list of measured and predicted phases of these elements, in the same method. Most of those were relaxed by a learned potential and then loosely by DFT, which in a few left the potential's cell as it was.", "Without spin–orbit coupling, which lowers free atoms of Tl, Pb, Bi and Po, the cohesive energy is too high.", "A label such as Cl1 counts that element's sites, in the structure's order.", "The formation energy is relative to bcc Cs, fcc Pb, hcp Cd and Cl₂ molecules.", "Our list of phases has no other structure of this formula, so none was compared.", "Without spin–orbit coupling, the gap in r²SCAN+rVV10 of a halide of Tl or Pb is typically about 10% too narrow.", "With spin–orbit coupling a gap in r²SCAN+rVV10 is usually too narrow, so it needn't be nearer the real one than the gap without."], "caution": "Some of these results are doubtful; see the notes after them.", "values": {"formation_energy_eV_per_atom": -1.851, "energy_above_hull_meV_per_atom": 8, "cohesive_energy_eV_per_atom": 3.15, "band_gap_eV": 3.1, "density_g_per_cm3": 4.15, "volume_Å3_per_atom": 30.06, "magnetic_order": "none", "formation_energy_with_spin_orbit_eV_per_atom": -1.835, "band_gap_with_spin_orbit_eV": 2.89, "dimensions_of_bonding": 3, "is_polar": false, "nearest_neighbours_Å": {"Cd–Cl": 2.54, "Pb–Cl": 2.78, "Cs–Cl": 3.76}, "neighbours": {"Cs": "12 Cl at 3.76 Å [CsCl₁₂ cuboctahedron]", "Pb": "6 Cl at 2.78 Å [PbCl₆ octahedron]", "Cd": "6 Cl (2 at 2.54 and 4 at 2.66 Å) [CdCl₆ octahedron]", "Cl1": "2 Cd at 2.66 Å (180° apart) and 4 Cs at 3.76 Å", "Cl2": "1 Cd at 2.54 Å, 1 Pb at 2.78 Å (Cd–Cl–Pb 180°) and 4 Cs at 3.76 Å"}, "lowest_mixture_of_other_formulas": [{"formula": "Cs4Cd3Cl10", "space_group": "I4/mmm", "share_of_atoms": 0.425, "formation_energy_eV_per_atom": -1.925, "structure_is_from": "Alexandria"}, {"formula": "CsCdCl3", "space_group": "P6_3/mmc", "share_of_atoms": 0.375, "formation_energy_eV_per_atom": -1.864, "structure_is_from": "the Materials Project"}, {"formula": "CsPb2Cl5", "space_group": "I4/mcm", "share_of_atoms": 0.2, "formation_energy_eV_per_atom": -1.71, "structure_is_from": "the Materials Project"}], "energy_above_that_mixture_meV_per_atom": 8}, "structure": {"cell": {"a": 10.634}, "sites": [["Cs", "8c", 0.25, 0.25, 0.25], ["Pb", "2a", 0, 0, 0], ["Cd", "6b", 0, 0.5, 0.5], ["Cl", "12d", 0.25, 0, 0.5], ["Cl", "12e", 0.2613, 0, 0]], "relaxed_in": "r²SCAN+rVV10", "before_relaxation": {"source": "a calculated one from the Alexandria database", "space_group": "Im-3m", "cell": {"a": 10.848}, "sites": [["Cs", "8c", 0.25, 0.25, 0.25], ["Pb", "2a", 0, 0, 0], ["Cd", "6b", 0, 0.5, 0.5], ["Cl", "12d", 0.25, 0, 0.5], ["Cl", "12e", 0.2609, 0, 0]]}}, "notes_on_the_results": {"notes": ["Through its 6 Cl, Pb shares corners with 6 Cd. Through its 6 Cl, Cd shares corners with 2 Pb and 4 Cd (Cd–Cl–Cd 180°). That count leaves out Cs.", "No moments survive from a start with parallel spins.", "Whether the band gap is direct is left open, since the calculated cell is nearly 4 copies of a smaller one, whose bands it folds together."], "on_the_method": {"known_error": "On compounds with a large volume per atom in our tests, it missed measured formation enthalpies by 0.06 eV per atom and volumes by 1.7% on average. Its competing phases and elements may have used any of our builds. Put on one zero, their energies agreed within 0.13 meV per atom in nine of ten, but about one magnetic run in fifty ended in another state."}}, "run_times": {"relaxation_and_ground_state": ["The learned potential PET-MAD, first guess at the structure, which DFT may not use (20 atoms): 11 s on 4 vCPUs (AMD EPYC).", "Our DFT code, r²SCAN+rVV10 single point, 3 runs (20 atoms): from 19 s (3×3×3 k-mesh) to 34 s (3×3×3 k-mesh, spin-polarised) on 4 vCPUs (Intel Xeon), summing to 83 s.", "Our DFT code, r²SCAN+rVV10 relaxation (20 atoms, 3×3×3 k-mesh, 5 steps): 8 s on 16 vCPUs (AMD EPYC).", "Our DFT code, r²SCAN+rVV10 single point with band energies, 3 runs (20 atoms, 3×3×3 k-mesh): from 12 s (bands at 22 k-points) to 22 s (bands at 50 k-points) on 16 vCPUs (Intel Xeon), summing to 51 s.", "Our DFT code, r²SCAN+rVV10+SOC single point with band energies, 2 runs (20 atoms, 3×3×3 k-mesh): 23 s (bands at 8 k-points) and 28 s (with a search for the band edges over many further k-points) on 16 vCPUs (Intel Xeon).", "Together these used 36 vCPU-minutes."]}}